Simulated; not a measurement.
{"formula": "BaNiO2", "space_group": "Cmcm", "property": "Seebeck coefficient against doping and temperature", "of": {"carriers": "electrons"}, "method": {"name": "Boltzmann equation at a constant relaxation time, on r²SCAN+U's bands with spin–orbit coupling", "program": "The DFT code and BoltzTraP2 26.3.1", "known_error": "In our only tests with gaps over 1 eV in r²SCAN, on three oxides and TiCoSb, whose gaps reach 2.2 eV, it fell short of all 14 measured coefficients, typically by a third."}, "notes": ["BoltzTraP2 interpolated the bands from 317 k-points that symmetry leaves distinct, and misses further points near the edges by about 1 meV.", "Each mass is that of one parabolic band with as many electrons and the same conductivity or Seebeck coefficient.", "The values without an axis are for grains of all orientations side by side.", "While one sign of carrier conducts, the coefficient depends on how the relaxation time changes with energy, and not on its length. The second set of values has scattering in proportion to the density of states, which in doped crystals missed measurements by more, nearly always falling short, and sometimes had the wrong sign.", "Doping only moves the Fermi level in the static crystal's bands, which is crude at 10²¹ per cm³. Phonon drag and polarons are left out, and whether the crystal can be so doped or so heated isn't calculated.", "The remaining notes are on the crystal's structure and ground state.", "In a compound of low-spin Fe, Co or Ni without moments, the gap in r²SCAN+U can be too wide as well as too narrow."], "caution": "Some of these results are doubtful; see the notes after them.", "values": {"net_doping_per_cm3": [1e+18, 1e+19, 1e+20, 1e+21], "seebeck_coefficient_microvolt_per_K": {"300 K": [-614, -419, -253, -149], "600 K": [-778, -580, -385, -204], "900 K": [-826, -628, -430, -236]}, "seebeck_coefficient_with_scattering_by_density_of_states_microvolt_per_K": {"300 K": [-490, -294, -116, -31], "600 K": [-636, -439, -247, -98], "900 K": [-722, -525, -329, -154]}, "seebeck_coefficient_by_axis_microvolt_per_K": {"a": {"300 K": [-616, -422, -256, -150], "600 K": [-779, -581, -386, -204], "900 K": [-826, -628, -430, -235]}, "b": {"300 K": [-591, -396, -224, -137], "600 K": [-772, -574, -381, -211], "900 K": [-840, -642, -445, -255]}, "c": {"300 K": [-621, -426, -261, -152], "600 K": [-780, -582, -386, -202], "900 K": [-821, -624, -426, -230]}}, "conductivity_over_relaxation_time_1e18_per_ohm_m_s": {"300 K": [0.017, 0.16, 1.6, 13], "600 K": [0.013, 0.13, 1.3, 12], "900 K": [0.01, 0.1, 1.0, 9.6]}, "conductivity_over_relaxation_time_by_axis_1e18_per_ohm_m_s": {"a": {"300 K": [0.016, 0.15, 1.5, 13], "600 K": [0.012, 0.12, 1.2, 11], "900 K": [0.0098, 0.098, 0.97, 9.2]}, "b": {"300 K": [0.0095, 0.094, 0.86, 5.8], "600 K": [0.0061, 0.061, 0.6, 5.3], "900 K": [0.0051, 0.051, 0.5, 4.8]}, "c": {"300 K": [0.025, 0.25, 2.4, 22], "600 K": [0.02, 0.2, 2.0, 18], "900 K": [0.016, 0.16, 1.6, 15]}}, "undoped_seebeck_coefficient_microvolt_per_K": {"900 K": 97}, "undoped_seebeck_coefficient_with_scattering_by_density_of_states_microvolt_per_K": {"900 K": 240}, "undoped_seebeck_coefficient_by_axis_microvolt_per_K": {"a": {"900 K": -767}, "b": {"900 K": -952}, "c": {"900 K": 416}}, "undoped_conductivity_over_relaxation_time_1e18_per_ohm_m_s": {"900 K": 0.00035}, "undoped_conductivity_over_relaxation_time_by_axis_1e18_per_ohm_m_s": {"a": {"900 K": 0.00018}, "b": {"900 K": 8.5e-05}, "c": {"900 K": 0.00077}}, "undoped_carriers_of_each_sign_per_cm3": {"900 K": 1.5e+16}, "fermi_level_above_the_conduction_band_bottom_eV": {"300 K": [-0.1, -0.05, 0.02, 0.11], "600 K": [-0.3, -0.19, -0.06, 0.07], "900 K": [-0.53, -0.35, -0.18, 0.01]}, "conductivity_mass_in_electron_masses": {"300 K": [1.7, 1.7, 1.8, 2.1], "600 K": [2.2, 2.2, 2.2, 2.4], "900 K": [2.8, 2.8, 2.8, 2.9]}, "seebeck_mass_in_electron_masses": {"300 K": [2.5, 2.6, 3.2, 6.1], "600 K": [4.5, 4.5, 4.6, 5.0], "900 K": [4.4, 4.4, 4.4, 4.3]}, "highest_power_factor_over_relaxation_time_1e10_W_per_m_K2_s": {"300 K": 30, "600 K": 48, "900 K": 54}, "doping_at_that_power_factor_per_cm3": {"300 K": 1e+21, "600 K": 1e+21, "900 K": 1e+21}, "seebeck_coefficient_at_that_power_factor_microvolt_per_K": {"300 K": -149, "600 K": -204, "900 K": -236}, "gap_of_these_bands_eV": 1.71}, "structure": {"cell": {"a": 5.73, "b": 9.231, "c": 4.749}, "sites": [["Ba", "4c", 0, 0.3456, 0.25], ["Ni", "4a", 0, 0, 0], ["O", "8g", 0.2196, 0.0804, 0.25]], "relaxed_in": "r²SCAN+U (U = 2.4 eV on Ni)", "starting_structure": "a calculated one from the Materials Project"}, "ground_state": {"method": "r²SCAN+U", "program": "dft", "energy_above_hull_meV_per_atom": 22, "magnetic_order": "none"}, "notes_on_the_results": {"notes": ["The bands have a gap of 1.71 eV, against a gap of 1.71 eV without spin–orbit coupling.", "Within 0.3 eV of their bottom, the conduction bands have minima at Γ (one valley), at a point near k = (0.5, 0.5, 0.3) (2 valleys, 0.11 eV higher), at a point near k = (0, 0, 0.12) (2 valleys, 0.13 eV higher) and at a point near k = (0.51, 0.04, 0) (2 valleys, 0.22 eV higher). Here k is in the reciprocal axes of the conventional cell. Valleys with a barrier of under 15 meV between them count as one.", "The undoped values hang on the gap, and the coefficient above all on the assumption that electrons and holes have the same relaxation time. At 900 K they hold only for a perfect crystal, since a real one's defects can outnumber so few carriers. At 900 K the coefficient can be tens of μV/K off, since the sums count no state over 18 kT from the Fermi level. At 300 and 600 K the gap is too wide for the sums to give them.", "The highest power factor is sought among the dopings of 10¹⁷ to 10²¹ per cm³ that give the coefficient the carriers' own sign, and leave the Fermi level within 0.5 eV of the gap. At 300, 600 and 900 K it is still rising at one of those limits."]}, "run_times": {"this_property": ["r²SCAN+U+SOC single point with band energies, 3 runs (8 atoms, 72 k-points): from 21 s (bands at 60 k-points) to 47 s (bands at 203 k-points) on 16 vCPUs (AMD EPYC), summing to 94 s.", "BoltzTraP2, band interpolation and Boltzmann transport (8 atoms, 8 bands, 317 irreducible k-points): 5 s on 4 vCPUs (Intel Xeon).", "BoltzTraP2, band interpolation and search for valleys (8 atoms, 8 bands, 317 irreducible k-points): 3 s on 4 vCPUs (Intel Xeon).", "Together these used 26 vCPU-minutes."]}}